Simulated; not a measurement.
{"formula": "FeAl3Si2", "space_group": "I4cm", "property": "electric field gradients and quadrupole couplings", "method": {"name": "r²SCAN", "program": "dft", "known_error": "In our tests on 74 crystals, 83 quadrupole couplings of various elements lay typically 10% from the measured ones, and within 25% four times in five, though small ones can be far off."}, "notes": ["The gradients are for atoms at rest. Vzz is the tensor's principal value of largest size. A coupling is the size of eQVzz/h, for the isotope's tabulated quadrupole moment Q (Stone, IAEA, INDC(NDS)-0833, 2021). A site's number counts its element's sites in the structure's order.", "The remaining notes are on the crystal's structure and ground state.", "r²SCAN puts the magnetic metals Cr, Fe and Co too low in energy beside many of their compounds, so one that has been made can seem unstable, most of all where that element is among its competing phases."], "caution": "Some of these results are doubtful; see the notes after them.", "values": {"sites": {"Fe": {"Vzz_1e21_V_per_m2": -0.26, "asymmetry": 0.0}, "Al1": {"Vzz_1e21_V_per_m2": -4.78, "asymmetry": 0.0, "Vzz_axis": "along c (towards a neighbouring Fe)", "isotope": "27Al", "quadrupole_coupling_size_MHz": 16.9, "highest_NQR_line_MHz": 5.08}, "Al2": {"Vzz_1e21_V_per_m2": -2.29, "asymmetry": 0.9, "Vzz_axis": "at right angles to c", "isotope": "27Al", "quadrupole_coupling_size_MHz": 8.11, "highest_NQR_line_MHz": 2.18}, "Si": {"Vzz_1e21_V_per_m2": 1.32, "asymmetry": 0.64}}}, "structure": {"cell": {"a": 6.017, "c": 9.469}, "sites": [["Fe", "4a", 0, 0, 0], ["Al", "4a", 0, 0, 0.2431], ["Al", "8c", 0.1622, 0.6622, 0.3911], ["Si", "8c", 0.1463, 0.6463, 0.0992]], "relaxed_in": "r²SCAN", "starting_structure": "a calculated one from the Alexandria database"}, "ground_state": {"method": "r²SCAN", "program": "dft", "energy_above_hull_meV_per_atom": 38, "magnetic_order": "none"}, "notes_on_the_results": {"notes": ["By Löwdin's projections, Al1's p orbital along the axis of Vzz holds 0.84 electrons, and the two across it 0.63 each on average; Al2's p orbital along the axis of Vzz holds 0.78 electrons, and the two across it 0.67 each on average. These counts move charge from anions to cations, so they compare only between sites with like neighbours, and to about 0.03 electron. In our tests such counts followed large changes of a gradient, but not always those of about 10%.", "At Fe and Si, a coarser mesh of k-points may change the gradient by up to a quarter, or by 0.04 × 10²¹ V/m² where it is small.", "Where the asymmetry is near 1, Vzz's sign and axis say little.", "The remaining notes are on the crystal's structure and ground state.", "Another structure of this formula, one from the Materials Project in space group Pbcn, lies 22 meV per atom below the crystal."]}, "run_times": {"this_property": ["r²SCAN single point with electric field gradients (12 atoms, 1,152 k-points): 9 s on 16 vCPUs (AMD EPYC).", "r²SCAN single point with electric field gradients (12 atoms, 8×8×8 k-mesh): 17 s on 4 vCPUs (AMD EPYC).", "r²SCAN single point (12 atoms, 8×8×8 k-mesh): 23 s on 4 vCPUs (AMD EPYC).", "Together these used 5.1 vCPU-minutes."]}}